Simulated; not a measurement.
{"formula": "K6CoSe4", "space_group": "P6_3mc", "property": "surface energy and band edges", "of": {"face": "(0 0 0 1)", "terminations": ["half a plane of K, with 3 K at 1.42 Å and Se at 1.58 Å beneath it as cut", "half a plane of K, with Co at 0.90 Å beneath it as cut"]}, "method": {"name": "r²SCAN+rVV10 on a slab, with HSE06 for the band edges that are marked so", "program": "dft", "known_error": "We haven't tested such a face's values against measurement."}, "notes": ["The slab was started in the crystal's magnetic order, and no other was tried at the face.", "The moments are sizes, for each element's outermost atoms, however deep those lie. Each is within a sphere whose radius is about 0.4 of its atom's shortest bond, so a change in that bond at the face changes the value by that alone.", "The cut leaves half of one plane on each side, and a face that ends in a whole plane can have very different values.", "The cut breaks 13.6 K–Se (3.22 to 3.73 Å) and 1.1 Co–Se (2.48 Å) bonds per nm², for the two new faces together.", "The slab's two sides differ, so its energy and stress are their means, and any pair of numbers is in the order of the terminations.", "The slab's atoms weren't shaken in DFT, so any distortion that orders the orbitals at the face may have been missed. In our tests with a U on six faces whose ions have a choice of orbitals, shaking lowered two surface energies, by 12 and 23%.", "The slab is bare and stoichiometric. A learned potential (PET-OMat) chose its cut and starting positions, from which r²SCAN+rVV10 relaxed it, with its middle held. A reconstruction may have been missed.", "The remaining notes are on the crystal's structure and ground state.", "Without a U, the gap in r²SCAN+rVV10 of a compound with moments on an open d shell can be several times too narrow.", "r²SCAN+rVV10 can choose the wrong magnetic order, or give one to a crystal that really has none."], "caution": "Some of these results are doubtful; see the notes after them.", "structure": {"cell": {"a": 10.106, "c": 7.803}, "sites": [["K", "6c", 0.147, 0.853, 0], ["K", "6c", 0.4736, 0.5264, 0.3174], ["Co", "2b", "1/3", "2/3", 0.7021], ["Se", "2b", "1/3", "2/3", 0.0201], ["Se", "6c", 0.198, 0.802, 0.6028]], "relaxed_in": "r²SCAN+rVV10", "starting_structure": "a calculated one from the Materials Project", "slab": {"atoms": 132, "thickness_A": 23.4, "surface_cell": {"a": 10.11, "b": 17.5, "gamma": 90.0}}}, "values": {"mean_surface_energy_J_per_m2": 0.42, "ionisation_energy_eV": null, "electron_affinity_eV": null, "mean_tensile_surface_stress_averaged_over_directions_N_per_m": -0.1, "outer_atoms_move_out_from_slab_middle_A": [{"K": -0.28}, {"K": -0.16}], "moment_within_spheres_of_topmost_atoms_μB": [{"Co": 2.42}, {"Co": 2.34}], "their_moment_within_spheres_in_the_crystal_μB": [{"Co": 2.42}, {"Co": 2.42}]}, "ground_state": {"method": "r²SCAN+rVV10", "program": "dft", "energy_above_hull_meV_per_atom": 0, "magnetic_order": "antiferromagnetic"}, "notes_on_the_results": {"notes": ["Those differ slightly, which adds to the error of any difference between the runs, and can by itself fail a check.", "Once relaxed, the slab seems to have an electric field inside, which tilts its levels from one face to the other. So its levels are unreliable, and aren't given as values.", "Relaxing moves K atoms by up to 1.2 Å, so the values are of a face that has rearranged, and may no longer end as it was cut."]}, "run_times": {"this_property": ["The learned potential PET-OMat, first guess at the structure, which DFT may not use (22 atoms): 10 s on 4 vCPUs (Intel Xeon).", "The learned potential PET-OMat, screening and relaxations of candidate slabs, 4 runs: from 86 s (at most 96 atoms, 1 face) to 4.9 min (at most 96 atoms, 11 faces) on 16 vCPUs, summing to 11 min.", "r²SCAN+rVV10 relaxation in a fixed cell, 7 runs (spin-polarised, cell with vacuum): from 90 s (44 atoms, 6 k-points, 5 steps) to 7.2 min (88 atoms, 2 k-points, 7 steps) on 16 vCPUs (AMD EPYC), summing to 26 min.", "r²SCAN+rVV10 relaxation in a fixed cell, 2 runs (spin-polarised, cell with vacuum): 6.8 min (88 atoms, 15 k-points, 4 steps) and 13 min (132 atoms, 6 k-points, 6 steps) on 32 vCPUs (AMD EPYC).", "r²SCAN+rVV10 single point, 18 runs (spin-polarised): from 37 s (44 atoms, 4 k-points, cell with vacuum) to 18 min (132 atoms, 4 k-points, cell with vacuum) on 16 vCPUs (AMD EPYC), summing to 88 min.", "r²SCAN+rVV10 single point, 2 runs (22 atoms, spin-polarised): 38 s (16 k-points) and 72 s (18 k-points) on 4 vCPUs (AMD EPYC).", "r²SCAN+rVV10 single point, 2 runs (spin-polarised, cell with vacuum): 12 min (88 atoms, 28 k-points) and 61 min (132 atoms, 24 k-points) on 32 vCPUs (Intel Xeon).", "r²SCAN+rVV10 single point with band energies, 3 runs (6 k-points, spin-polarised, cell with vacuum): from 4.5 min (66 atoms, bands at 14 k-points) to 29 min (132 atoms, bands at 14 k-points) on 16 vCPUs (AMD EPYC), summing to 45 min.", "r²SCAN+rVV10 single point with band energies (22 atoms, 12 k-points, bands at 1 k-point, spin-polarised): 32 s on 4 vCPUs (AMD EPYC).", "r²SCAN+rVV10 single point with band energies (88 atoms, 28 k-points, bands at 17 k-points, spin-polarised, cell with vacuum): 38 min on 32 vCPUs (Intel Xeon).", "HSE06 single point, 3 runs (spin-polarised): from 63 s (22 atoms, 12 k-points) to 8.7 min (66 atoms, 2 k-points, cell with vacuum) on 16 vCPUs (AMD EPYC), summing to 15 min.", "HSE06 single point, 2 runs (spin-polarised, cell with vacuum): 12 min (88 atoms, 2 k-points) and 32 min (66 atoms, 6 k-points) on 32 vCPUs (Intel Xeon).", "r²SCAN+rVV10 single point, 2 runs (66 atoms, spin-polarised, cell with vacuum): 7.3 min (4 k-points) and 87 min (36 k-points) on 16 vCPUs (AMD EPYC).", "Together these used 167 vCPU-hours.", "These runs were for 5 cuts of its faces together."]}}